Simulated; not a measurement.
{"material": "amorphous SiO₂/largely crystalline HfO₂ with an oxide layer of 75% Al and 25% Y", "family": "dipole layers between amorphous silica and largely crystalline hafnia", "design": {"dopant": "Al", "codopant": "Y", "share": 25}, "added_cations_1e14_per_cm2": {"Al": 5.44, "Y": 1.81}, "method": "Learned potentials made this structure. NEP89 quenched the two films, and PET-MAD relaxed them, and then, with every mass set to 25 u, melted the middle of the stack at 5000 K, held it at 3200 K for 4.5 ps, cooled it to 1400 K in 9 ps and then to 100 K, and relaxed it. r²SCAN at 500 eV (PAW, Γ point, dipole correction) then relaxed it for up to 12 steps, towards 0.12 eV/Å. Atoms tagged 0 stayed where the potentials put them, and those tagged 2 moved as one body. The undoped stacks' and crystalline oxides' values were calculated beforehand in the DFT code, with the same PAW files. A threshold shift is the vacuum step of a blank, which is the same stack with a layer of HfO₂, less this stack's.", "check_against_measurements": "This method missed its check: for six elements, differences between mean shifts were 0.32 V off, where 0.25 was allowed and predicting no change gives 0.44. That supports a large change's direction, and not its size. The other quantities are unchecked. Measured with Al alone, in other stacks: +40 mV for each 10¹⁴/cm² (Suarez-Segovia et al., IEEE Electron Device Letters), and +0.12 V for 0.56 nm of its oxide (Zheng et al., IEEE Transactions on Electron Devices, 2022). Measured with Y alone, in other stacks: −0.14 V for 0.1 nm of its oxide, and −0.22 V for 0.7 nm (Zheng et al., IEEE Transactions on Electron Devices, 2022).", "limits": "There is no silicon channel, gate metal or fixed charge, and the layer was put at the interface by hand. The potentials have no explicit long-range electrostatics. PET-MAD's energies favour large dipoles more than r²SCAN's do, so it probably exaggerates differences between layers. The slab's free faces can set its gap. The melt's height is fixed by an assumed volume for each oxide, which the added thickness mostly repeats.", "note": "This is one small glass. Its step scatters from glass to glass by 0.6 to 1.2 V, depending on the layer, so only the mean of many is a prediction. A state's shares are as the DFT code divides it among the atoms, and another division would give other shares.", "zero_of_the_shifts": "The blank only adds HfO₂ to HfO₂, which should shift nothing, yet its vacuum step lies 0.26 ± 0.05 V from that of the stack with no layer, for an unknown cause. So the zero of these shifts is unsure by about that much, and those from the blank were mostly more negative than the measured ones. This layer's mean shift is negative from the blank and positive from the stack with no layer, so the calculation doesn't show which way it moves a threshold.", "threshold_shift_of_all_cells_V": {"mean": -0.074, "standard_error": 0.081, "cells": 128, "mean_from_the_stack_with_no_layer": 0.19}, "r2SCAN": {"vacuum_step_hafnia_less_silica_eV": -0.845, "slab_gap_eV": 4.18, "highest_filled_state_shares": {"O": 0.95, "Si": 0.0, "Hf": 0.05, "Y": 0.0, "Al": 0.0}, "lowest_empty_state_shares": {"O": 0.46, "Si": 0.0, "Hf": 0.54, "Y": 0.0, "Al": 0.0}, "threshold_shift_V": -0.616, "largest_force_left_eV_per_angstrom": 0.099, "dopants": {"Al": {"effective_coordination_number": 4.22, "oxygen_bond_angstrom": 1.797, "share_of_its_oxygens_on_Si": 0.27, "share_of_its_oxygens_on_Hf": 0.77}, "Y": {"effective_coordination_number": 4.25, "oxygen_bond_angstrom": 2.208, "share_of_its_oxygens_on_Si": 0.56, "share_of_its_oxygens_on_Hf": 0.33}}, "Si_O_Si_bridges": 42, "oxygens_on_one_Si": 12, "O_O_bonds": 0}, "structure_from_the_learned_potentials": {"cell_angstrom": [10.5, 10.5, 29.0], "elements": "O Si O O O O O O O O O O O Si Si Si O O Si Si O O O O Si Si O Si Si O Si O Si O O O O Si O Si Si O O O Si O O O O O Si O O O O O O O Si O Si O Si O O Si Si Si Si O O O Hf O O Hf Hf O O O O O O O O O O O O Hf O O O Hf O Hf O O O O O O Hf O Hf O O Hf Hf Hf O O Hf O O O Hf Hf O O O O Hf O Hf Hf O Hf O Hf O Hf O O Hf Hf O O O Hf O O O Hf O Y O Y O Al Al Al Al O O Al O O O O O O O Al", "tags": "01100111000100001100110111110001100100111000001010010110000111100011001111121122222111212221111211212221112211212222112211212122112221122211121211111111111111111111", "positions_angstrom": [[9.02, 7.674, 6.23], [8.454, 7.066, 12.25], [1.842, 9.44, 9.919], [6.569, 7.898, 8.84], [5.704, 0.952, 7.882], [7.597, 0.401, 15.565], [3.502, 6.37, 15.515], [2.774, 1.54, 10.031], [7.184, 9.766, 6.292], [5.627, 4.313, 5.664], [6.888, 3.154, 7.549], [1.563, 4.696, 11.672], [9.786, 10.264, 6.19], [10.114, 6.482, 6.568], [3.222, 9.884, 6.51], [6.782, 3.162, 5.921], [1.501, 4.835, 17.297], [5.456, 8.481, 11.852], [4.653, 4.762, 6.93], [9.652, 3.538, 6.205], [3.332, 7.452, 10.83], [0.807, 7.018, 10.587], [3.261, 10.345, 8.062], [5.352, 2.43, 9.948], [4.701, 7.083, 11.559], [2.048, 7.817, 9.925], [8.651, 8.153, 16.122], [10.274, 8.415, 16.266], [9.175, 4.836, 8.827], [6.327, 1.685, 5.43], [5.993, 0.391, 6.358], [7.393, 10.26, 10.325], [5.231, 9.887, 12.672], [0.166, 2.249, 6.063], [3.303, 5.57, 6.505], [1.514, 2.32, 13.009], [5.41, 5.811, 7.896], [2.508, 6.942, 6.922], [4.485, 9.582, 14.041], [4.129, 1.865, 10.894], [7.75, 8.834, 9.593], [2.224, 7.022, 8.515], [3.272, 8.268, 6.43], [9.987, 6.098, 8.16], [8.67, 9.215, 6.721], [1.891, 0.118, 5.889], [6.76, 10.436, 12.916], [4.352, 3.371, 7.766], [4.55, 0.534, 11.708], [10.084, 5.055, 5.758], [0.534, 0.724, 6.592], [9.943, 4.6, 10.221], [1.067, 7.062, 6.211], [0.058, 9.459, 17.563], [5.626, 6.138, 10.573], [8.748, 9.251, 8.342], [8.274, 3.358, 5.349], [9.363, 3.619, 7.788], [5.638, 2.512, 8.355], [3.764, 3.12, 11.866], [7.721, 0.617, 11.714], [2.81, 4.428, 13.908], [0.324, 5.594, 11.178], [4.597, 10.316, 5.79], [0.81, 0.624, 8.222], [6.348, 6.304, 9.096], [2.348, 3.602, 12.591], [3.996, 5.433, 14.28], [2.168, 0.381, 9.112], [7.698, 5.417, 9.091], [8.275, 7.799, 10.805], [9.758, 6.098, 12.302], [8.929, 10.114, 14.178], [0.09, 9.325, 14.957], [7.33, 8.877, 20.187], [2.055, 0.835, 23.218], [2.08, 8.791, 19.078], [1.069, 6.347, 19.469], [3.804, 7.234, 23.65], [3.804, 10.04, 23.591], [7.303, 10.042, 23.598], [7.306, 1.984, 23.649], [3.805, 4.791, 23.596], [2.407, 0.129, 18.378], [7.17, 3.667, 19.923], [3.884, 3.476, 19.854], [9.044, 4.838, 21.642], [7.394, 9.95, 18.167], [9.053, 7.559, 21.835], [9.054, 0.837, 23.221], [5.553, 10.086, 21.637], [8.932, 5.034, 18.209], [3.603, 5.586, 18.457], [5.645, 9.652, 19.434], [0.306, 8.824, 20.062], [2.055, 6.085, 23.223], [8.458, 8.14, 13.494], [5.291, 4.524, 14.667], [9.043, 10.086, 21.637], [4.742, 2.577, 16.882], [7.302, 4.793, 23.604], [5.553, 4.837, 21.642], [5.556, 0.836, 23.222], [6.304, 7.373, 15.836], [8.699, 2.935, 18.835], [3.874, 8.716, 19.939], [3.804, 1.982, 23.648], [0.305, 3.422, 22.123], [10.205, 4.923, 16.296], [2.035, 4.447, 19.291], [2.052, 4.833, 21.64], [8.896, 7.476, 18.756], [3.806, 8.671, 22.12], [2.055, 2.307, 21.831], [5.555, 7.558, 21.837], [2.052, 10.082, 21.636], [5.437, 4.966, 19.284], [9.715, 5.973, 19.848], [0.302, 10.041, 23.588], [0.305, 7.234, 23.648], [7.38, 2.101, 17.437], [9.6, 1.082, 19.013], [0.305, 8.67, 22.119], [9.738, 2.832, 16.98], [7.304, 3.427, 22.126], [9.038, 9.573, 19.337], [7.306, 7.235, 23.651], [3.805, 3.422, 22.122], [0.013, 3.878, 19.897], [0.761, 1.151, 17.593], [0.306, 1.982, 23.648], [9.053, 6.088, 23.226], [5.557, 2.309, 21.837], [6.175, 6.774, 18.994], [7.493, 6.621, 17.468], [5.556, 6.086, 23.227], [9.055, 2.31, 21.835], [0.303, 4.792, 23.594], [2.749, 7.998, 17.388], [3.827, 1.756, 18.385], [6.301, 4.8, 17.44], [2.054, 7.556, 21.833], [1.894, 2.538, 18.532], [7.304, 8.676, 22.123], [7.346, 6.096, 13.024], [4.431, 8.54, 15.878], [0.144, 4.006, 14.71], [6.913, 3.886, 13.089], [8.39, 5.698, 15.699], [2.521, 6.273, 17.034], [8.418, 2.063, 15.848], [6.634, 0.495, 17.03], [5.932, 3.652, 16.152], [9.16, 0.152, 12.281], [5.047, 10.174, 17.285], [0.658, 2.328, 14.522], [4.419, 6.302, 12.961], [9.587, 1.514, 14.61], [5.238, 1.038, 19.501], [7.274, 3.136, 15.058], [1.455, 1.527, 15.869], [0.51, 6.95, 16.334], [7.444, 2.207, 11.817], [7.73, 7.072, 14.781]]}, "structure_after_r2SCAN": {"cell_angstrom": [10.5, 10.5, 29.0], "elements": "O Si O O O O O O O O O O O Si Si Si O O Si Si O O O O Si Si O Si Si O Si O Si O O O O Si O Si Si O O O Si O O O O O Si O O O O O O O Si O Si O Si O O Si Si Si Si O O O Hf O O Hf Hf O O O O O O O O O O O O Hf O O O Hf O Hf O O O O O O Hf O Hf O O Hf Hf Hf O O Hf O O O Hf Hf O O O O Hf O Hf Hf O Hf O Hf O Hf O O Hf Hf O O O Hf O O O Hf O Y O Y O Al Al Al Al O O Al O O O O O O O Al", "tags": "01100111000100001100110111110001100100111000001010010110000111100011001111121122222111212221111211212221112211212222112211212122112221122211121211111111111111111111", "positions_angstrom": [[9.02, 7.674, 6.23], [8.496, 7.11, 12.173], [1.849, 9.457, 9.924], [6.569, 7.898, 8.84], [5.704, 0.952, 7.882], [7.71, 0.464, 15.386], [3.603, 6.416, 15.426], [2.783, 1.572, 9.986], [7.184, 9.766, 6.292], [5.627, 4.313, 5.664], [6.888, 3.154, 7.549], [1.633, 4.793, 11.578], [9.786, 10.264, 6.19], [10.114, 6.482, 6.568], [3.222, 9.884, 6.51], [6.782, 3.162, 5.921], [1.614, 4.9, 17.129], [5.481, 8.552, 11.737], [4.653, 4.762, 6.93], [9.652, 3.538, 6.205], [3.33, 7.466, 10.814], [0.777, 7.074, 10.543], [3.261, 10.345, 8.062], [5.381, 2.444, 9.935], [4.724, 7.142, 11.514], [2.05, 7.837, 9.914], [8.755, 8.191, 15.992], [10.374, 8.485, 16.074], [9.175, 4.836, 8.827], [6.327, 1.685, 5.43], [5.993, 0.391, 6.358], [7.342, 10.29, 10.23], [5.284, 9.948, 12.584], [0.166, 2.249, 6.063], [3.303, 5.57, 6.505], [1.588, 2.38, 12.829], [5.41, 5.811, 7.896], [2.508, 6.942, 6.922], [4.56, 9.64, 13.957], [4.13, 1.91, 10.851], [7.735, 8.851, 9.564], [2.224, 7.022, 8.515], [3.272, 8.268, 6.43], [9.987, 6.098, 8.16], [8.67, 9.215, 6.721], [1.891, 0.118, 5.889], [6.81, 10.512, 12.794], [4.352, 3.371, 7.766], [4.546, 0.592, 11.673], [10.084, 5.055, 5.758], [0.534, 0.724, 6.592], [9.943, 4.619, 10.223], [1.067, 7.062, 6.211], [0.164, 9.546, 17.348], [5.626, 6.149, 10.559], [8.748, 9.251, 8.342], [8.274, 3.358, 5.349], [9.363, 3.619, 7.788], [5.638, 2.512, 8.355], [3.823, 3.219, 11.762], [7.746, 0.682, 11.569], [2.885, 4.484, 13.812], [0.341, 5.64, 11.143], [4.597, 10.316, 5.79], [0.81, 0.624, 8.222], [6.348, 6.304, 9.096], [2.409, 3.688, 12.486], [4.075, 5.473, 14.204], [2.168, 0.381, 9.112], [7.698, 5.417, 9.091], [8.321, 7.827, 10.732], [9.799, 6.146, 12.283], [9.011, 10.2, 13.982], [0.15, 9.37, 14.742], [7.502, 8.962, 19.997], [2.228, 0.918, 23.026], [2.248, 8.871, 18.942], [1.241, 6.432, 19.265], [3.977, 7.317, 23.458], [3.976, 10.124, 23.399], [7.475, 10.126, 23.406], [7.478, 2.067, 23.457], [3.977, 4.874, 23.404], [2.546, 0.193, 18.194], [7.34, 3.751, 19.741], [4.048, 3.534, 19.666], [9.217, 4.921, 21.45], [7.554, 10.023, 17.967], [9.226, 7.642, 21.643], [9.226, 0.92, 23.029], [5.726, 10.169, 21.445], [9.094, 5.11, 18.031], [3.738, 5.657, 18.291], [5.818, 9.726, 19.254], [0.46, 8.914, 19.872], [2.227, 6.169, 23.031], [8.49, 8.216, 13.377], [5.373, 4.562, 14.551], [9.216, 10.17, 21.444], [4.868, 2.613, 16.691], [7.475, 4.877, 23.412], [5.726, 4.921, 21.449], [5.728, 0.919, 23.03], [6.406, 7.416, 15.716], [8.849, 3.017, 18.643], [4.05, 8.8, 19.765], [3.977, 2.065, 23.456], [0.478, 3.505, 21.931], [10.335, 4.993, 16.099], [2.192, 4.492, 19.103], [2.225, 4.916, 21.448], [9.052, 7.541, 18.598], [3.979, 8.755, 21.928], [2.228, 2.39, 21.639], [5.727, 7.642, 21.645], [2.224, 10.165, 21.443], [5.582, 5.039, 19.12], [9.897, 6.055, 19.662], [0.475, 10.124, 23.396], [0.478, 7.317, 23.456], [7.509, 2.179, 17.246], [9.753, 1.168, 18.817], [0.478, 8.754, 21.926], [9.864, 2.91, 16.774], [7.477, 3.51, 21.933], [9.191, 9.656, 19.138], [7.478, 7.318, 23.459], [3.978, 3.506, 21.93], [0.177, 3.957, 19.705], [0.902, 1.215, 17.404], [0.479, 2.066, 23.455], [9.226, 6.171, 23.034], [5.729, 2.392, 21.644], [6.314, 6.848, 18.831], [7.645, 6.683, 17.33], [5.728, 6.17, 23.034], [9.227, 2.394, 21.642], [0.476, 4.875, 23.402], [2.871, 8.074, 17.252], [3.983, 1.8, 18.204], [6.452, 4.847, 17.289], [2.227, 7.639, 21.641], [2.053, 2.604, 18.326], [7.477, 8.759, 21.93], [7.376, 6.156, 12.92], [4.548, 8.58, 15.768], [0.27, 4.076, 14.514], [6.956, 3.944, 12.938], [8.512, 5.752, 15.53], [2.603, 6.359, 16.919], [8.536, 2.127, 15.663], [6.762, 0.567, 16.857], [6.069, 3.698, 16.01], [9.202, 0.204, 12.075], [5.186, 10.23, 17.128], [0.753, 2.387, 14.349], [4.48, 6.392, 12.924], [9.687, 1.587, 14.412], [5.44, 1.124, 19.287], [7.38, 3.195, 14.875], [1.573, 1.583, 15.672], [0.637, 7.032, 16.155], [7.491, 2.271, 11.66], [7.818, 7.135, 14.664]]}, "run_times": ["melt and quench of 2 cells with the learned potential PET-MAD, 64 runs (164 atoms): 2,008 to 5,995 s each on 4 vCPUs (AMD EPYC, Intel Xeon).", "r²SCAN relaxation, 128 runs (164 atoms): 88 to 833 s each on 16 vCPUs (AMD EPYC, Intel Xeon).", "HSE06 single point, 4 runs (164 atoms): 411 to 614 s each on 16 vCPUs (AMD EPYC)."]}